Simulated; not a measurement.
{"formula": "KPt5", "space_group": "P6/mmm", "property": "Bader charges", "method": {"name": "r²SCAN, with Bader's analysis of the density", "program": "our DFT code", "known_error": "In our tests on over 100 crystals, our DFT code's and VASP's mean charges of an element differed by 0.01 e in the median, and by about 0.3 e at most, in perchlorates, where our DFT code's match a calculation with all the electrons."}, "notes": ["A Bader charge is not an oxidation state: in a salt it's usually smaller, and in an alloy it also counts how the atoms share the space.", "Our own script averages the atoms' charges, and gives any maximum of the density on a bond between two like atoms of a non-metal or metalloid to those atoms.", "Electrons between the atoms, as in an electride, count as an atom's unless the density has a maximum there.", "The values leave out spin–orbit coupling."], "values": {"mean_charges_e": {"K": 0.76, "Pt": -0.15}, "mean_basin_volumes_Å3": {"K": 16.2, "Pt": 19.1}}, "structure": {"cell": {"a": 5.471, "c": 4.305}, "sites": [["K", "1a", 0, 0, 0], ["Pt", "2c", "1/3", "2/3", 0], ["Pt", "3g", 0.5, 0, 0.5]], "relaxed_in": "r²SCAN", "starting_structure": "a calculated one from the Open Quantum Materials Database"}, "ground_state": {"method": "r²SCAN", "program": "our DFT code", "energy_above_hull_meV_per_atom": 32, "magnetic_order": "none"}, "run_times": {"this_property": ["Our DFT code, r²SCAN single point with Bader charges (6 atoms, 972 k-points): 16 s on 4 vCPUs (Intel Xeon)."]}}